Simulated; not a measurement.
{"formula": "Sc3RuZn8", "space_group": "R3m", "property": "electric field gradients and quadrupole couplings", "method": {"name": "r²SCAN", "program": "dft", "known_error": "In our tests on 74 crystals, 83 quadrupole couplings of various elements lay typically 10% from the measured ones, and within 25% four times in five, though small ones can be far off."}, "notes": ["The gradients are for atoms at rest. Vzz is the tensor's principal value of largest size. A coupling is the size of eQVzz/h, for the isotope's tabulated quadrupole moment Q (Stone, IAEA, INDC(NDS)-0833, 2021). A site's number counts its element's sites in the structure's order."], "caution": "Some of these results are doubtful; see the notes after them.", "structure": {"cell": {"a": 5.059, "c": 25.149}, "sites": [["Sc", "3a", 0, 0, 0], ["Sc", "3a", 0, 0, 0.1261], ["Sc", "3a", 0, 0, 0.516], ["Ru", "3a", 0, 0, 0.6248], ["Zn", "3a", 0, 0, 0.3163], ["Zn", "3a", 0, 0, 0.8172], ["Zn", "9b", 0.167, 0.833, 0.9024], ["Zn", "9b", 0.1687, 0.8313, 0.3974]], "relaxed_in": "r²SCAN", "starting_structure": "a calculated one from the Alexandria database"}, "values": {"sites": {"Sc1": {"Vzz_1e21_V_per_m2": 0.34, "asymmetry": 0.0, "Vzz_axis": "along c (towards a neighbouring Sc)", "isotope": "45Sc", "quadrupole_coupling_size_MHz": 1.82, "highest_NQR_line_MHz": 0.389}, "Sc2": {"Vzz_1e21_V_per_m2": -1.76, "asymmetry": 0.0, "Vzz_axis": "along c (towards a neighbouring Sc)", "isotope": "45Sc", "quadrupole_coupling_size_MHz": 9.35, "highest_NQR_line_MHz": 2.0}, "Sc3": {"Vzz_1e21_V_per_m2": -1.84, "asymmetry": 0.0, "Vzz_axis": "along c (towards a neighbouring Ru)", "isotope": "45Sc", "quadrupole_coupling_size_MHz": 9.81, "highest_NQR_line_MHz": 2.1}, "Ru": {"Vzz_1e21_V_per_m2": null}, "Zn1": {"Vzz_1e21_V_per_m2": 1.71, "asymmetry": 0.0, "isotope": "67Zn", "quadrupole_coupling_size_MHz": 5.04, "highest_NQR_line_MHz": 1.51}, "Zn2": {"Vzz_1e21_V_per_m2": 1.9, "asymmetry": 0.0, "isotope": "67Zn", "quadrupole_coupling_size_MHz": 5.59, "highest_NQR_line_MHz": 1.68}, "Zn3": {"Vzz_1e21_V_per_m2": 2.31, "asymmetry": 0.33, "isotope": "67Zn", "quadrupole_coupling_size_MHz": 6.82, "highest_NQR_line_MHz": 2.0}, "Zn4": {"Vzz_1e21_V_per_m2": -2.77, "asymmetry": 0.42, "isotope": "67Zn", "quadrupole_coupling_size_MHz": 8.17, "highest_NQR_line_MHz": 2.37}}}, "ground_state": {"method": "r²SCAN", "program": "dft", "energy_above_hull_meV_per_atom": 28, "magnetic_order": "none"}, "notes_on_the_results": {"notes": ["In 10²¹ V/m², Vzz comes out as +0.03 (asymmetry 0.00) at Ru. That isn't given as a value, since it changes much with the k-points.", "At Zn1, Zn2, Zn3 and Zn4, a coarser mesh of k-points may change the gradient by up to a quarter, or by 0.04 × 10²¹ V/m² where it is small."]}, "run_times": {"this_property": ["r²SCAN single point with electric field gradients (12 atoms, 1,323 k-points): 26 s on 16 vCPUs (AMD EPYC).", "r²SCAN single point with electric field gradients (12 atoms, 500 k-points): 36 s on 4 vCPUs (AMD EPYC).", "Together these used 9.3 vCPU-minutes."]}}